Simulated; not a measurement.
{"formula": "Li4Sc3USe8", "space_group": "R-3m", "property": "magnetic ground state among collinear orders", "method": {"name": "r²SCAN", "program": "dft", "known_error": "On compounds of Ce, Yb and the actinides in our tests, it told rightly whether a magnet has a net moment or is an antiferromagnet in 29 of 41, and gave moments to 30 of 43 that have no magnetic order. Its competing phases and elements may have used any of our builds. Put on one zero, their energies agreed within 0.13 meV per atom in nine of ten, but about one magnetic run in fifty ended in another state."}, "notes": ["The moments are spins alone, and a site's is that within a sphere whose radius is about 0.4 of its atom's shortest bond.", "The values with spin–orbit coupling rest on a further run, with no atom moved and the spins started along c. All the others leave it out. A small change in an actinide's spin doesn't show that the coupling matters little.", "The polarisation is averaged over about 0.1 eV.", "A partly filled 5f shell has several states in r²SCAN, and a calculation can end in one that is up to 0.1 eV per atom above the lowest, with another gap and another ranking of the magnetic orders.", "The moments on uranium are the spins alone, without the orbital moment, which opposes the spin and is usually as large or larger. The real moments on uranium, and their order, may be quite different, or they may vanish.", "r²SCAN can give a metal moments that are too large, or that the real one lacks, and can choose the wrong order."], "caution": "Some of these results are doubtful; see the notes after them.", "structure": {"cell": {"a": 7.87, "c": 19.321}, "sites": [["Li", "3a", 0, 0, 0], ["Li", "9e", 0.5, 0, 0], ["Sc", "9d", 0.5, 0, 0.5], ["U", "3b", 0, 0, 0.5], ["Se", "6c", 0, 0, 0.2462], ["Se", "18h", 0.1593, 0.8407, 0.0841]], "relaxed_in": "r²SCAN", "starting_structure": "a calculated one from the Alexandria database"}, "values": {"magnetic_order": "ferromagnetic", "kind_of_order_is_decided_in_this_method": false, "net_moment_μB_per_formula_unit": 3.0, "magnetisation_T": 0.1, "site_moments_μB": {"Sc": 0.08, "U": 2.42}, "spin_polarisation_at_fermi_level_percent": 88, "with_spin_orbit": {"sizes_of_spin_moments_μB": {"U": 2.27}, "net_spin_moment_μB_per_formula_unit": 2.87}, "without_it_on_the_same_k_points": {"sizes_of_spin_moments_μB": {"U": 2.42}, "net_spin_moment_μB_per_formula_unit": 2.99}, "list_of_orders": [{"order": "spins opposed in half of the U–U pairs at 7.88 Å", "energy_meV_per_magnetic_atom": -0.1}, {"order": "parallel spins", "energy_meV_per_magnetic_atom": 0}, {"order": "spins opposed in 7/12 of the U–U pairs at 7.88 Å", "energy_meV_per_magnetic_atom": 12.4}, {"order": "spins opposed in 2/3 of the U–U pairs at 7.88 Å", "energy_meV_per_magnetic_atom": 16.5}]}, "ground_state": {"method": "r²SCAN", "program": "dft", "energy_above_hull_meV_per_atom": 23}, "notes_on_the_results": {"notes": ["By their coarse meshes of k-points, the list's energies can be several meV off.", "The magnetic order is undecided, since the lowest states are too close to rank with confidence. One of them has opposed spins and no net moment, and the values are for another.", "This is the lowest state found from six collinear starts. The list's distances and energies, per U, are from rougher runs with fewer k-points, on the structure relaxed from parallel spins. With the full k-points, and relaxed only where that promised a gain, the best other state lies 1.0 meV per U higher. The list leaves out further states, from +17.5 up.", "The minority spin has a gap of 1.86 eV, with the Fermi level within 0.05 eV of its upper edge. r²SCAN puts the filled 5f levels of uranium too high and the empty ones too low, which can close a gap, and then makes its magnetic order and spin polarisation unreliable.", "The ground state's bands, in r²SCAN, touch or overlap only slightly, and that functional can close a real gap."]}}